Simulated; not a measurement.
{"formula": "NbRuIrZn", "space_group": "F-43m", "property": "orbital make-up of the electronic states", "method": {"name": "r²SCAN, with Löwdin's projections of the states", "program": "our DFT code", "known_error": "In our tests on 61 crystals, our DFT code and VASP agreed within 0.05 eV on a centre and 1 point on a share nine times in ten, but another choice of orbitals often changes a share by 10 to 60% of itself, and typically moves a centre by 0.1 eV, or by 0.3 for an early metal's d and 0.7 for a metal's p."}, "notes": ["Our DFT code projects the states on free atoms' orbitals, made orthogonal by Löwdin's method, and our own script averages over energy, so counts and shares are approximate.", "A shell's centre is the mean energy of the middle 80% of its filled states, over all its element's atoms, and its marks are the means around their 10% and 90% points. Its count includes its share of the bonds, so a formally empty shell has one too.", "In our tests against measurement (in arXiv:1505.05245 and arXiv:2007.11150), r²SCAN put the d states of Zn and Cd 1.6 to 3.2 eV too high.", "Energies are from the Fermi level, and states are counted down to −12 eV, or −17 for Nb 4d and Zn 3d. A shell may have gaps between its marks, so its centre is a mean and needn't be a level. Weight in a distant band can pull a mark far out, and the centre too.", "Densities of states are of both spins, and are converged to about 5%, except beside narrow peaks and in dips. Those at the Fermi level are averaged over about 0.1 eV, so beside a steep edge they take in its tail.", "The rest of the states lies in shells that aren't named, such as most elements' outer s, or in no orbital, as between the atoms. Most metals' empty p shells aren't projected on, so their neighbours' counts and shares take in part of that weight.", "These states are calculated without spin–orbit coupling, which would split Ir 5d."], "values": {"filled_shells": {"Nb 4d": {"electrons_per_atom": 4.1, "centre_eV": -3.98, "lower_mark_eV": -6.6, "upper_mark_eV": -1.7}, "Ru 4d": {"electrons_per_atom": 7.5, "centre_eV": -3.01, "lower_mark_eV": -5.6, "upper_mark_eV": -1.5}, "Ir 5d": {"electrons_per_atom": 8.0, "centre_eV": -3.88, "lower_mark_eV": -6.0, "upper_mark_eV": -1.8}, "Zn 3d": {"electrons_per_atom": 10.0, "centre_eV": -7.68, "lower_mark_eV": -7.9, "upper_mark_eV": -6.7}}, "states_at_the_fermi_level_per_eV_per_atom": 0.054, "mean_states_per_eV_per_atom_in_ranges_from_the_fermi_level": {"−1.5 to 0 eV": 0.3, "−0.3 to 0 eV": 0.024, "0 to 0.3 eV": 0.33, "0 to 1.5 eV": 0.94}, "shares_at_the_fermi_level_percent": {"Ru 4d": 39, "Ir 5d": 31, "Nb 4d": 26, "Zn 3d": 1, "the rest": 3}, "states_at_the_fermi_level_per_eV_per_atom_of_its_element": {"Nb 4d": 0.057, "Ru 4d": 0.084, "Ir 5d": 0.067, "Zn 3d": 0.002}}, "structure": {"cell": {"a": 6.169}, "sites": [["Nb", "4a", 0, 0, 0], ["Ru", "4c", 0.25, 0.25, 0.25], ["Ir", "4d", 0.75, 0.75, 0.75], ["Zn", "4b", 0.5, 0.5, 0.5]], "relaxed_in": "r²SCAN", "starting_structure": "a calculated one from the Open Quantum Materials Database"}, "ground_state": {"method": "r²SCAN", "program": "our DFT code", "energy_above_hull_meV_per_atom": 0, "magnetic_order": "none"}, "notes_on_the_results": {"notes": ["Within 1.5 eV of the Fermi level the density of states, per eV and atom and averaged over about 0.1 eV, is highest (1.34) at +0.80 eV. Within 1.5 eV of the Fermi level it is lowest (0.023) at −0.15 eV."]}, "run_times": {"this_property": ["Our DFT code, r²SCAN single point with density of states (4 atoms, 10×10×10 k-mesh, 18×18×18 k-mesh for the density of states): 19 s on 4 vCPUs (AMD EPYC)."]}}